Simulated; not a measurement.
{"formula": "Zr3O3N2", "space_group": "Cm", "property": "Seebeck coefficient against doping and temperature", "of": {"carriers": "electrons"}, "method": {"name": "Boltzmann equation at a constant relaxation time, on HSE06's bands with spin–orbit coupling, as our own script fitted them to its levels and r²SCAN's", "program": "The DFT code and BoltzTraP2 26.3.1", "known_error": "In our only tests with gaps over 1 eV in r²SCAN, on three oxides and TiCoSb, whose gaps reach 2.2 eV, it fell short of all 14 measured coefficients, typically by a third. Our checks add no k-points between the lines that a note describes, so a value can occasionally be off by several times what they show, above all where many bands cross near an edge, as in a supercell."}, "notes": ["Each mass is that of one parabolic band with as many electrons and the same conductivity or Seebeck coefficient.", "While one sign of carrier conducts, the coefficient depends on how the relaxation time changes with energy, and not on its length. The second set of values has scattering in proportion to the density of states, which in doped crystals missed measurements by more, nearly always falling short, and sometimes had the wrong sign.", "The highest power factor is sought among the dopings of 10¹⁷ to 10²¹ per cm³ that give the coefficient the carriers' own sign, and leave the Fermi level within 0.5 eV of the gap.", "Doping only moves the Fermi level in the static crystal's bands, which is crude at 10²¹ per cm³. Phonon drag and polarons are left out, and whether the crystal can be so doped or so heated isn't calculated.", "The remaining notes are on the crystal's structure and ground state.", "The gap in r²SCAN is typically 20 to 30% too narrow, by our tests."], "caution": "Some of these results are doubtful; see the notes after them.", "structure": {"cell": {"a": 10.695, "b": 4.01, "c": 10.71, "beta": 90.59}, "sites": [["Zr", "2a", 0, 0, 0], ["Zr", "2a", 0.0063, 0, 0.3839], ["Zr", "2a", 0.045, 0, 0.6924], ["Zr", "2a", 0.6716, 0, 0.193], ["Zr", "2a", 0.7194, 0, 0.5], ["Zr", "2a", 0.7266, 0, 0.8834], ["O", "2a", 0.1098, 0, 0.1952], ["O", "2a", 0.171, 0, 0.8634], ["O", "2a", 0.6166, 0, 0.7005], ["O", "2a", 0.8183, 0, 0.3289], ["O", "2a", 0.8206, 0, 0.0631], ["O", "2a", 0.9075, 0, 0.5561], ["N", "2a", 0.1601, 0, 0.5226], ["N", "2a", 0.565, 0, 0.3633], ["N", "2a", 0.5686, 0, 0.0188], ["N", "2a", 0.9092, 0, 0.8292]], "relaxed_in": "r²SCAN", "starting_structure": "a calculated one from the Materials Project"}, "values": {"net_doping_per_cm3": [1e+18, 1e+19, 1e+20, 1e+21], "seebeck_coefficient_microvolt_per_K": {"300 K": [-570, -372, -180, -62], "600 K": [-661, -463, -270, -112], "900 K": [-720, -522, -326, -149]}, "seebeck_coefficient_with_scattering_by_density_of_states_microvolt_per_K": {"300 K": [-538, -340, -147, -27], "600 K": [-607, -408, -213, -56], "900 K": [-656, -458, -261, -89]}, "seebeck_coefficient_by_axis_microvolt_per_K": {"best conducting": {"300 K": [-574, -376, -183, -63], "600 K": [-664, -466, -272, -111], "900 K": [-721, -522, -327, -148]}, "second": {"300 K": [-547, -349, -157, -58], "600 K": [-640, -442, -250, -104], "900 K": [-703, -504, -310, -140]}, "third": {"300 K": [-578, -380, -189, -63], "600 K": [-680, -482, -289, -134], "900 K": [-749, -550, -355, -180]}}, "conductivity_over_relaxation_time_1e18_per_ohm_m_s": {"300 K": [0.027, 0.27, 2.7, 22], "600 K": [0.025, 0.24, 2.4, 21], "900 K": [0.022, 0.22, 2.2, 19]}, "conductivity_over_relaxation_time_by_axis_1e18_per_ohm_m_s": {"best conducting": {"300 K": [0.064, 0.64, 6.5, 56], "600 K": [0.06, 0.6, 6.0, 53], "900 K": [0.055, 0.55, 5.4, 49]}, "second": {"300 K": [0.013, 0.13, 1.2, 7.6], "600 K": [0.01, 0.1, 0.95, 7.2], "900 K": [0.0082, 0.082, 0.8, 6.6]}, "third": {"300 K": [0.0031, 0.031, 0.31, 3.1], "600 K": [0.0031, 0.031, 0.31, 3.1], "900 K": [0.0031, 0.031, 0.31, 3.1]}}, "fermi_level_above_the_conduction_band_bottom_eV": {"300 K": [-0.11, -0.05, 0.02, 0.18], "600 K": [-0.27, -0.15, -0.03, 0.16], "900 K": [-0.46, -0.28, -0.1, 0.13]}, "conductivity_mass_in_electron_masses": {"300 K": [1.1, 1.1, 1.1, 1.3], "600 K": [1.1, 1.2, 1.2, 1.3], "900 K": [1.3, 1.3, 1.3, 1.4]}, "seebeck_mass_in_electron_masses": {"300 K": [1.8, 1.8, 1.7, 2.1], "600 K": [1.8, 1.8, 1.8, 2.1], "900 K": [1.9, 1.9, 1.9, 2.0]}, "highest_power_factor_over_relaxation_time_1e10_W_per_m_K2_s": {"300 K": 8.7, "600 K": 26, "900 K": 43}, "doping_at_that_power_factor_per_cm3": {"300 K": 1e+20, "600 K": 8e+20, "900 K": 1e+21}, "seebeck_coefficient_at_that_power_factor_microvolt_per_K": {"300 K": -154, "600 K": -124, "900 K": -152}, "gap_of_these_bands_eV": 4.02}, "ground_state": {"method": "r²SCAN", "program": "dft", "energy_above_hull_meV_per_atom": 37, "magnetic_order": "none"}, "notes_on_the_results": {"notes": ["The bands are r²SCAN's, corrected by a fit to HSE06's own levels at 41 k-points. Near the edges the fit misses a point that is left out of it by about 4 meV, on average.", "The bands have a gap of 4.02 eV, against a gap of 3.19 eV in r²SCAN with spin–orbit coupling.", "Within 0.3 eV of their bottom, the conduction bands have minima at the zone-boundary point k = (1, 0, −0.5) (one valley), at the zone-boundary point k = (1, 0, 0) (one valley, 0.12 eV higher) and at a point near k = (0, 0.5, 0) (2 valleys, 0.23 eV higher). Here k is in the reciprocal axes of the conventional cell. Valleys with a barrier of under 15 meV between them count as one. Where two bands cross, the interpolation can make the crossing look like a valley.", "The sums count the calculated bands' states within 1.2 eV of the band edges, with BoltzTraP2's limit on the Fermi function's argument (fd._FD_XMAX) set to 60. For the second set, our script finds the mean squared velocity at each energy in bins of 0.005 meV, on up to eight randomly shifted k-meshes.", "BoltzTraP2 interpolated the bands from 1,759 k-points that symmetry leaves distinct, and misses further points near the edges by about 1 meV. The crystal's lattice planes lie up to 10.7 Å apart, so each k-point near a band edge was put on a line of 16 across the zone, at right angles to those planes. As a check, the sums were repeated with lines of half as many, and with a Fourier series that is smoother from one line to the next, each time with other random shifts. That changes the given tables of Seebeck coefficients and conductivities by 1% or less, with a coefficient's size taken as at least 86 μV/K and at most 500.", "The values without an axis are for grains of all orientations side by side. In so low a symmetry the axes are the conductivity's principal ones, which are found anew at each doping and temperature. It can conduct under 5% as well along the third as it does at best, so the coefficient there is of little use.", "The remaining notes are on the crystal's structure and ground state.", "Another structure of this formula, one from the Materials Project in space group Cm too but with its atoms arranged differently, lies 34 meV per atom below the crystal."]}, "run_times": {"this_property": ["r²SCAN+SOC single point with band energies, 7 runs (16 atoms, 48 k-points): from 19 s (bands at 11 k-points) to 47 s (bands at 83 k-points) on 16 vCPUs (AMD EPYC), summing to 4.6 min.", "Gaussian-process model of a hybrid's correction to the bands, 3 runs: 3 to 4 s each on 4 vCPUs (Intel Xeon), summing to 11 s.", "HSE06+SOC single point with band energies, 2 runs (16 atoms, 24 k-points, light settings): 3.3 min (bands at 12 k-points) and 4.3 min (bands at 18 k-points) on 16 vCPUs (AMD EPYC).", "r²SCAN+SOC single point with band energies, 13 runs (16 atoms, 48 k-points): from 43 s to 3.2 min (both of those: bands at 105 k-points) on 16 vCPUs (Intel Xeon), summing to 25 min.", "BoltzTraP2, band interpolation and Boltzmann transport, 3 runs (16 atoms, 24 bands): from 42 s (888 irreducible k-points) to 76 s (1,759 irreducible k-points) on 4 vCPUs (AMD EPYC), summing to 3.1 min.", "BoltzTraP2, band interpolation and search for valleys (16 atoms, 24 bands, 407 irreducible k-points): 5 s on 4 vCPUs (AMD EPYC).", "Together these used 10 vCPU-hours."]}}